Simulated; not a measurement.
{"formula": "LaBiCu2O2Te2", "space_group": "P4mm", "property": "elastic stiffness", "method": {"name": "r²SCAN, from the stresses under strains of about 1% with the atoms relaxed, at 0 K", "program": "dft", "known_error": "In our tests of r²SCAN on semiconductors and insulators without moments, the bulk modulus was typically 6% from the measured one (167 crystals), and the shear modulus 4%, mostly too high (57). The strained cells have tetrahedra with Blöchl's correction."}, "notes": ["The constants are the independent ones, in Voigt's notation, with x along a and y in the plane of a and b.", "The values leave out spin–orbit coupling.", "The remaining notes are on the crystal's structure and ground state.", "r²SCAN puts Cu's and Ag's filled d levels too high, so such a compound's gap is typically 0.6 to 1.1 eV too narrow, and can close.", "With spin–orbit coupling a gap in r²SCAN is usually too narrow, so it needn't be nearer the real one than the gap without."], "values": {"bulk_modulus_GPa": null, "shear_modulus_GPa": null, "young_modulus_GPa": null, "poisson_ratio": null, "elastically_stable": false, "elastic_constants_GPa": {"C11": 137, "C12": 35.0, "C13": 49.2, "C33": 89.7, "C44": -25.0, "C66": 30.4}, "density_g_per_cm3": 7.89}, "structure": {"cell": {"a": 4.113, "c": 9.483}, "sites": [["La", "1a", 0, 0, 0], ["Bi", "1b", 0.5, 0.5, 0.2513], ["Cu", "2c", 0.5, 0, 0.6305], ["O", "2c", 0.5, 0, 0.1307], ["Te", "1a", 0, 0, 0.4556], ["Te", "1b", 0.5, 0.5, 0.8058]], "relaxed_in": "r²SCAN", "starting_structure": "a calculated one from the Open Quantum Materials Database"}, "ground_state": {"method": "r²SCAN", "program": "dft", "energy_above_hull_meV_per_atom": 60, "magnetic_order": "none"}, "notes_on_the_results": {"notes": ["The crystal is mechanically unstable, and has no moduli: the strain ε₄ lowers its energy."]}, "run_times": {"this_property": ["r²SCAN relaxation in a fixed cell for the elastic constants, 5 runs (8 atoms, 2,023 k-points): from 20 s (1 step) to 1.7 min (8 steps) on 16 vCPUs (AMD EPYC), summing to 5.1 min.", "r²SCAN single point for the elastic constants (8 atoms, 2,023 k-points): 16 s on 16 vCPUs (AMD EPYC).", "Together these used 86 vCPU-minutes."]}}